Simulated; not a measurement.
{"formula": "Sr3ScRu2O9", "space_group": "P2_1/c", "property": "relaxed structure and formation energy", "method": {"name": "r²SCAN", "program": "dft", "known_error": "On oxides and halides in our tests, it missed measured formation enthalpies by 0.07 eV per atom and volumes by 1% on average. Its competing phases and elements may have used any of our builds. Put on one zero, their energies agreed within 0.13 meV per atom in nine of ten, but about one magnetic run in fifty ended in another state."}, "notes": ["A learned potential took the relaxation's first steps, and DFT finished it. No distortion of lower symmetry was looked for, except any that an order of spins or orbitals brings, so the crystal may be unstable against one.", "The hull is built from a list of measured and predicted phases of these elements, in the same method. Most of those were relaxed by a learned potential and then loosely by DFT, which in a few left the potential's cell as it was.", "In our tests the cohesive energies of 22 transition metals missed by 0.4 eV per atom on average, and a compound carries its elements' errors in proportion.", "The states at the Fermi level are averaged over about 0.1 eV.", "A label such as Sr1 counts that element's sites, in the structure's order.", "The formation energy is relative to fcc Sr (ferromagnetic in r²SCAN, unlike the real metal; the moments lower that metal by about 8 meV per Sr atom), hcp Sc (ferromagnetic in r²SCAN, unlike the real metal; the moments lower that metal by about 40 meV per Sc atom), hcp Ru and O₂ molecules.", "Without a U, r²SCAN can turn an insulating oxide or halide with moments into a metal.", "The calculation leaves out spin–orbit coupling, which is strong on Ru, and can change or remove the moments, and with them the order and any gap.", "r²SCAN can give a metal moments that are too large, or that the real one lacks, and can choose the wrong order."], "caution": "Some of these results are doubtful; see the notes after them.", "structure": {"cell": {"a": 13.771, "b": 5.596, "c": 9.716, "beta": 90.3}, "sites": [["Sr", "4e", 0.0817, 0.0134, 0.6681], ["Sr", "4e", 0.2506, 0.5158, 0.4991], ["Sr", "4e", 0.4163, 0.0139, 0.3336], ["Sc", "2a", 0, 0, 0], ["Sc", "2b", 0.5, 0, 0], ["Ru", "4e", 0.1675, -0.0002, 0.3326], ["Ru", "4e", 0.3325, 0.4991, 0.166], ["O", "4e", 0.0725, 0.2239, 0.4039], ["O", "4e", 0.0854, 0.7376, 0.3913], ["O", "4e", 0.1028, 0.0036, 0.1561], ["O", "4e", 0.2318, 0.5042, 0.0188], ["O", "4e", 0.2524, 0.2283, 0.7762], ["O", "4e", 0.2668, 0.7279, 0.7616], ["O", "4e", 0.3983, 0.2377, 0.0758], ["O", "4e", 0.4111, 0.7233, 0.063], ["O", "4e", 0.4289, 0.0036, 0.8123]], "relaxed_in": "r²SCAN", "before_relaxation": {"source": "a guess, made by putting other elements into another crystal's structure, and relaxing or resizing it with learned potentials", "space_group": "P2_1/c", "cell": {"a": 13.713, "b": 5.597, "c": 9.707, "beta": 90.07}, "sites": [["Sr", "4e", 0.0804, 0.0061, 0.6676], ["Sr", "4e", 0.2504, 0.5068, 0.5002], ["Sr", "4e", 0.419, 0.0059, 0.3338], ["Sc", "2a", 0, 0, 0], ["Sc", "2b", 0.5, 0, 0], ["Ru", "4e", 0.1704, 0.0008, 0.334], ["Ru", "4e", 0.3296, 0.5005, 0.1675], ["O", "4e", 0.0761, 0.2269, 0.4074], ["O", "4e", 0.0864, 0.7433, 0.397], ["O", "4e", 0.0985, 0.0008, 0.161], ["O", "4e", 0.2374, 0.5021, 0.0128], ["O", "4e", 0.2508, 0.2334, 0.7681], ["O", "4e", 0.2621, 0.7333, 0.7577], ["O", "4e", 0.4018, 0.2431, 0.0798], ["O", "4e", 0.4121, 0.7259, 0.0694], ["O", "4e", 0.4247, 0.002, 0.8167]]}}, "values": {"formation_energy_eV_per_atom": -2.534, "energy_above_hull_meV_per_atom": 0, "cohesive_energy_eV_per_atom": 5.71, "band_gap_eV": 0.0, "states_at_fermi_level_per_eV_per_atom": 0.17, "unenhanced_sommerfeld_coefficient_mJ_per_K2_per_mol_of_atoms": 0.4, "density_g_per_cm3": 5.8, "volume_Å3_per_atom": 12.48, "magnetic_order": "antiferromagnetic", "kind_of_order_is_decided_in_this_method": false, "net_moment_μB_per_formula_unit": 0.0, "dimensions_of_bonding": 3, "is_polar": false, "nearest_neighbours_Å": {"Ru–O": 1.93, "Sc–O": 2.07, "Sr–O": 2.53}, "neighbours": {"Sr1, Sr2 and Sr3": "12 O at 2.53 to 3.14 Å [SrO₁₂ cuboctahedron]", "Sc1 and Sc2": "6 O at 2.07 Å [ScO₆ octahedron]", "Ru1 and Ru2": "6 O at 1.93 to 2.01 Å [RuO₆ octahedron]", "O1, O2, O3, O7, O8 and O9": "1 Ru at 1.93 to 1.94 Å, 1 Sc at 2.07 Å (Ru–O–Sc 164 to 166°) and 4 Sr at 2.55 to 3.11 Å", "O4, O5 and O6": "2 Ru at 1.99 to 2.01 Å (162 to 163° apart) and 4 Sr at 2.53 to 3.14 Å"}, "shortest_distances_of_other_pairs_Å": {"Sr–Ru": 3.35, "Sr–Sc": 3.36, "Sr–Sr": 3.93, "Ru–Ru": 3.95, "Sc–Ru": 3.96}, "lowest_mixture_of_other_formulas": [{"formula": "Sr2ScRuO6", "space_group": "C2/m", "share_of_atoms": 0.667, "formation_energy_eV_per_atom": -2.773, "structure_is_from": "OQMD"}, {"formula": "SrRuO3", "space_group": "Pnma", "share_of_atoms": 0.333, "formation_energy_eV_per_atom": -2.052, "structure_is_from": "the Materials Project"}], "energy_above_that_mixture_meV_per_atom": -2}, "notes_on_the_results": {"notes": ["Through their 12 O, Sr1 and Sr3 each share faces with 6 Sr, 3 Sc and 5 Ru, and corners with 12 Sr. Through its 12 O, Sr2 shares faces with 6 Sr, 2 Sc and 6 Ru, and corners with 12 Sr. Through its 6 O, each Sc shares faces with 8 Sr, and corners with 6 Ru. Through its 6 O, each Ru shares faces with 8 Sr, and corners with 3 Sc and 3 Ru (Ru–O–Ru 162 to 163°).", "Learned potentials relaxed some other structures of this formula and put them higher, and DFT didn't calculate them, so one may still be lower. The nearest is in space group P-3m1, and is estimated to lie about 15 meV per atom higher.", "The relaxed crystal is itself among the listed phases, one built by analogy with a form of Sr₃CaRu₂O₉.", "The magnetic order is undecided, since the lowest states are too close to rank with confidence."]}, "run_times": {"relaxation_and_ground_state": ["The learned potential PET-MAD, first guess at the structure, which DFT may not use (60 atoms): 20 s on 4 vCPUs (AMD EPYC).", "r²SCAN single point, 30 runs: from 21 s (60 atoms, 36 k-points, light settings) to 9.7 min (120 atoms, 72 k-points, spin-polarised) on 16 vCPUs, summing to 83 min.", "r²SCAN relaxation, 7 runs (spin-polarised): from 2.4 min (60 atoms, 60 k-points, 7 steps) to 10 min (120 atoms, 30 k-points, 8 steps) on 16 vCPUs (Intel Xeon), summing to 38 min.", "r²SCAN single point with band energies (120 atoms, 72 k-points, bands at 66 k-points, spin-polarised): 17 min on 16 vCPUs (Intel Xeon).", "Together these used 37 vCPU-hours."]}}